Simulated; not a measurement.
{"formula": "CaB3O5(OH)", "space_group": "Pna2_1", "property": "dielectric response", "method": {"name": "r²SCAN perturbation theory, at 0 K", "program": "dft"}, "notes": ["Harmonic stretches of bonds to H lie several per cent above the real ones.", "Any group that turns in the real crystal, and would add to the static permittivity, is held here in one orientation.", "The indices and the reflectance, at normal incidence, hold well below the gap and above the vibrations, and the polarisability is by Clausius and Mossotti's relation. A single permittivity is a mean over directions, and the single index and the reflectance follow from the mean electronic permittivity. The principal indices are listed lowest first, and the birefringence is their spread.", "Tensors have x along a and y in the plane of a and b, and a Born tensor is that of the atom at its site's listed position, with a row for each direction of the field. An element's sites are numbered in the structure's order.", "The listed frequencies are harmonic, at Γ and transverse, with each degenerate set given once. Stability away from Γ wasn't calculated.", "The static permittivity is for a cell that keeps its shape, so it leaves out any part from a piezoelectric strain.", "The remaining notes are on the crystal's structure and ground state.", "The gap in r²SCAN is typically 20 to 30% too narrow, by our tests."], "values": {"static_permittivity": 6.88, "electronic_permittivity": 2.68, "ionic_permittivity": 4.2, "refractive_index": 1.64, "principal_refractive_indices": [1.622, 1.634, 1.659], "birefringence": 0.037, "reflectance_below_the_gap": 0.058, "electronic_polarisability_Å3_per_formula_unit": 8.81, "static_permittivity_tensor": [[6.49, 0, 0], [0, 6.28, 0], [0, 0, 7.88]], "electronic_permittivity_tensor": [[2.75, 0, 0], [0, 2.67, 0], [0, 0, 2.63]], "born_charges_e": [{"site": "Ca", "mean": 2.44, "tensor": [[2.58, -0.17, 0.14], [-0.18, 2.5, 0.06], [0.2, 0.03, 2.25]]}, {"site": "H", "mean": 0.54, "tensor": [[0.37, 0.19, 0], [0.15, 0.78, -0.09], [0, -0.1, 0.46]]}, {"site": "B1", "mean": 2.39, "tensor": [[2.39, -0.03, -0.07], [0.04, 2.17, -0.01], [-0.18, 0.03, 2.61]]}, {"site": "B2", "mean": 2.5, "tensor": [[2.47, 0.27, -0.05], [0.1, 2.45, -0.19], [0.26, -0.16, 2.58]]}, {"site": "B3", "mean": 2.07, "tensor": [[2.88, -0.28, -0.13], [-0.52, 1.52, -0.94], [-0.08, -0.94, 1.81]]}, {"site": "O1", "mean": -1.42, "tensor": [[-1.64, -0.26, 0.15], [-0.26, -1.25, 0.03], [0.16, 0.09, -1.36]]}, {"site": "O2", "mean": -1.83, "tensor": [[-1.74, -0.28, -0.22], [-0.23, -1.42, -0.31], [-0.29, -0.38, -2.34]]}, {"site": "O3", "mean": -1.72, "tensor": [[-1.31, -0.07, 0.39], [-0.05, -1.84, 0.19], [0.35, 0.21, -2.02]]}, {"site": "O4", "mean": -1.63, "tensor": [[-2.18, 0.18, 0.41], [0.25, -1.56, 0.09], [0.49, 0.05, -1.14]]}, {"site": "O5", "mean": -1.7, "tensor": [[-2.0, -0.58, 0.31], [-0.69, -1.77, 0.6], [0.29, 0.53, -1.35]]}, {"site": "O6", "mean": -1.64, "tensor": [[-1.82, 0.4, -0.04], [0.44, -1.58, 0.66], [-0.08, 0.71, -1.5]]}], "infrared_active_frequencies_cm-1": [97, 107, 109, 123, 123, 144, 159, 177, 189, 190, 199, 214, 217, 218, 223, 225, 227, 242, 256, 275, 275, 285, 296, 307, 331, 344, 344, 385, 398, 411, 421, 425, 427, 457, 463, 485, 487, 496, 497, 533, 538, 559, 578, 609, 625, 634, 645, 646, 651, 675, 678, 692, 703, 707, 708, 755, 760, 764, 781, 784, 838, 849, 850, 874, 877, 883, 898, 936, 940, 945, 950, 953, 959, 963, 986, 1016, 1016, 1023, 1039, 1042, 1064, 1126, 1126, 1128, 1153, 1176, 1208, 1294, 1294, 1364, 1393, 1395, 1406, 3569, 3589, 3590], "permittivity_that_each_adds": [0.07, 0.0, 0.18, 0.14, 0.02, 0.21, 0.56, 0.0, 0.15, 0.26, 0.05, 0.02, 0.02, 0.37, 0.0, 0.0, 0.08, 0.04, 0.02, 0.07, 0.03, 0.0, 0.24, 0.02, 0.02, 0.0, 0.09, 0.0, 0.0, 0.0, 0.0, 0.0, 0.01, 0.0, 0.0, 0.01, 0.01, 0.0, 0.0, 0.04, 0.02, 0.0, 0.1, 0.0, 0.0, 0.05, 0.03, 0.0, 0.0, 0.0, 0.0, 0.01, 0.01, 0.01, 0.01, 0.0, 0.0, 0.0, 0.01, 0.0, 0.04, 0.03, 0.02, 0.01, 0.01, 0.01, 0.08, 0.22, 0.02, 0.05, 0.13, 0.01, 0.0, 0.08, 0.02, 0.06, 0.06, 0.01, 0.08, 0.0, 0.01, 0.0, 0.0, 0.01, 0.0, 0.04, 0.0, 0.04, 0.04, 0.0, 0.0, 0.0, 0.06, 0.0, 0.0, 0.01], "other_optical_frequencies_cm-1": [90, 136, 156, 208, 210, 226, 245, 252, 273, 321, 390, 422, 488, 497, 549, 590, 635, 664, 685, 708, 759, 849, 885, 916, 942, 1010, 1042, 1052, 1139, 1155, 1367, 1481, 3569], "highest_polar_longitudinal_frequency_cm-1": 3607}, "measured": ["Measured on CaB3O5OH (phase not stated): refractive index 1.65 (at 589 nm, greatest principal value).", "Measured on CaB3O5(OH) (fabianite, P21/c): refractive index 1.6375 (at 589 nm, middle principal value)."], "structure": {"cell": {"a": 13.479, "b": 6.949, "c": 4.387}, "sites": [["Ca", "4a", 0.0949, 0.205, 0], ["H", "4a", 0.0462, 0.483, 0.4731], ["B", "4a", 0.0716, 0.7128, 0.0333], ["B", "4a", 0.1439, 0.8444, 0.5529], ["B", "4a", 0.2309, 0.5946, 0.8373], ["O", "4a", 0.0319, 0.3463, 0.4561], ["O", "4a", 0.0699, 0.7551, 0.3569], ["O", "4a", 0.0966, 0.8801, 0.848], ["O", "4a", 0.1429, 0.5497, 0.9753], ["O", "4a", 0.1774, 0.0278, 0.4202], ["O", "4a", 0.2325, 0.7216, 0.5982]], "relaxed_in": "r²SCAN", "starting_structure": "a calculated one from the Materials Project"}, "ground_state": {"method": "r²SCAN", "program": "dft", "energy_above_hull_meV_per_atom": 0, "magnetic_order": "none"}, "notes_on_the_results": {"notes": ["Of the 4.20 that the ions add to the mean permittivity, 0.56 comes from the vibration at 159 cm⁻¹ (kinetic energy 48% O, 40% Ca and 12% B) and 0.37 from that at 218 cm⁻¹ (62% O and 32% Ca). The lowest vibration that adds 0.1 or more is at 109 cm⁻¹ (52% O, 29% Ca and 19% B), and adds 0.18. The polar vibrations' mean frequency, weighted by what each adds and taken over inverse squares, is 214 cm⁻¹. That leaves out those under 109 cm⁻¹, which together add only 0.07.", "The lowest optical vibration's kinetic energy is 51% O, 35% Ca and 13% B, and the highest one's 94% H."], "on_the_method": {"known_error": "In our tests against measurements, in r²SCAN, electronic permittivities of main-group and closed-shell compounds were typically 4% too high (65 crystals), and static ones under 20 were 4% off (85, mostly measured at room temperature), but no tested crystal was molecular or hydrogen-bonded."}}, "run_times": {"this_property": ["r²SCAN DFPT Γ-point phonons, permittivity and Born charges with their ground state (44 atoms, 24 k-points, further k-points of its own for the field's response): 93 s on 16 vCPUs (AMD EPYC)."]}}